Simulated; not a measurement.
{"property": "adsorption energy beyond DFT", "adsorbate": "NH2", "adsorbate_name": "amino radical", "adsorbate_formula": "H2N", "surface": "Ru(0001), with a quarter layer of O in hcp hollows (2×2)", "series": ["Adsorption of NHx on Ru(0001), with a quarter layer of O in hcp hollows (2×2), changing the number of H", "Adsorption of the radicals CH3, NH2, OH and F on Ru(0001), with a quarter layer of O in hcp hollows (2×2), changing the element", "Adsorption of NH2 on metals with adsorbed O, changing the metal, with its usual cover of O", "Adsorption of NH2 on the metals, nitrides and oxides that meet in selective deposition, changing the surface", "Adsorption of NH2 on Ru(0001), changing how the surface is ended"], "definition": "The energy of the slab with one adsorbate, less those of the relaxed clean slab and the free adsorbate, so that a negative one means binding. It has no zero-point, thermal or spin–orbit term.", "slab": "The slab was cut from the bulk crystal, with 4 atomic layers. The lowest 2 are held at the bulk's places. Its cell has 64 Ru and 4 O, and one adsorbate on one side, which is 0.99 per nm².", "structures": "A value beyond DFT is from single points on r²SCAN+rVV10's lattice and structures, and not at its own minimum. The structure with the adsorbate is the lowest found in which it stays whole, from poses that learned potentials proposed. Its N is bonded to 2 Ru of the surface.", "methods": {"RPA": "Exact exchange and the RPA's correlation on PBEsol's orbitals, with PAW, cutoffs of 570 eV for the orbitals and 200 eV for the response, and the DFT code's own corrections for that cutoff and for the mesh. It takes the whole slab, without spin, in a cell 22 Å high, with a shifted 2×2 mesh, and the free adsorbate in a box, spin-polarised, with 1 unpaired electron. The slab has Fermi–Dirac smearing of 0.1 eV.", "the functionals": "Plane-wave PAW DFT, with a dipole correction and Gaussian smearing of 0.2 eV, extrapolated to none. r²SCAN+rVV10 relaxed the slabs at a cutoff of 570 eV with a shifted 2×2 mesh, and their energies are single points with a shifted 3×3 mesh. rev-vdW-DF2, vdW-DF2 and RPBE each relaxed the lowest structure and its references again, with no search of its own (so a looser form may be lower in it) and with the slab scaled to its own lattice, at 510 eV (570 for vdW-DF2). The free adsorbate is in a box, at Γ with 0.01 eV of smearing. The DFT code's cutoffs are the middle of a smooth edge, and its single points have its search for lower electronic states. The slab's runs have no spin, and that with the adsorbate was tested for a magnetic state."}, "known_errors": {"beyond DFT": "This sort of face and adsorbate is unchecked against measurements. Against 14 measured energies of H, O, I, CH₃, CO and NO on late transition metals, RPA erred by 0.12 eV (6%) on average, which met our marks; r²SCAN+rVV10 erred by 0.54 eV (27%) in the same cases. In tests of convergence alone, a finer mesh or a higher response cutoff moved the RPA by 0.01 eV (1%) on average.", "the functionals": "This sort of face wasn't checked against measurements. On others r²SCAN+rVV10 mostly bound small adsorbates too strongly, with mean errors of 23% for atoms, radicals and CO on bare metals, 31% for other molecules there and 41% on bare conducting compounds. Against the RPA on its own structures, on Cu, Ru, Mo and TiN, r²SCAN+rVV10 bound molecules more strongly by 0.42 eV on average (44%, in 38 cases), and atoms and radicals by 0.45 eV (12%, in 17). rev-vdW-DF2 did so by 21% and 13%. In 70 random cases, two searches that were at least as thorough as this one differed by over 0.05 eV in five (by up to 1.2 eV, or about 50%), and in a sixth only one of them found a minimum with the molecule whole. So a lower structure is missed in a few per cent or more. In 25 cases, 1.3 to 2 times the area moved the energy by 0.02 eV on average (1%), and 0.19 at most. On ten metallic faces two more held layers moved CO's and O's energies by 0.06 eV on average (2%), and by 0.13 at most."}, "adsorption_energy_eV": {"RPA": -2.83, "r²SCAN+rVV10": -3.06, "rev-vdW-DF2": -3.14, "vdW-DF2": -2.53, "RPBE": -2.41}, "agreement": "All the methods agree on the sign.", "structure": {"about": "In Å, from the slab's nearest atom, with z along the outward normal.", "cell_ang": [[10.788, 0.0, 0.0], [-5.394, 9.343, 0.0], [0.0, 0.0, 24.0]], "adsorbate": ["N 0.32 -1.09 1.73", "H -0.48 -1.39 2.28", "H 1.06 -0.82 2.36"], "nearest_atoms_of_the_slab": ["Ru 0.00 0.00 0.00", "Ru 1.23 -2.32 0.22", "O 2.82 -1.50 1.21", "O -2.71 -1.53 1.19", "Ru -1.34 -2.39 0.01", "Ru 2.72 0.12 0.03", "Ru -2.71 0.12 0.06", "Ru 0.02 -1.56 -2.04", "Ru -0.02 -4.56 0.05", "Ru 1.42 2.31 0.05"]}, "run_times": ["the RPA on PBEsol's orbitals, in the DFT code (71 atoms): 173 s on one H100.", "the RPA on PBEsol's orbitals, in the DFT code (68 atoms): 154 s on one H200.", "the RPA on PBEsol's orbitals, for the free adsorbate, in the DFT code (3 atoms): 16 s on one H100."]}